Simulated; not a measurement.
{"formula": "Ru2SbAs3", "space_group": "Pm", "property": "band gap under pressure", "method": {"name": "r²SCAN, from cells of slightly less and more volume with the shape and atoms relaxed, at 0 K", "program": "dft", "known_error": "In our tests of r²SCAN on nine mostly stiff crystals without moments, the gap's dE/d ln V was on average 1.0 eV from the measured one and its dE/dP 7 meV per GPa, though a soft crystal's error per GPa can be many times that."}, "notes": ["The slopes leave out spin–orbit coupling, which can change them."], "caution": "Some of these results are doubtful; see the notes after them.", "structure": {"cell": {"a": 5.574, "b": 3.062, "c": 6.343, "beta": 91.31}, "sites": [["Ru", "1a", 0, 0, 0], ["Ru", "1b", 0.4808, 0.5, 0.5174], ["Sb", "1a", 0.8241, 0, 0.3741], ["As", "1a", 0.1773, 0, 0.6515], ["As", "1b", 0.3205, 0.5, 0.1421], ["As", "1b", 0.6666, 0.5, 0.8766]], "relaxed_in": "r²SCAN", "starting_structure": "a calculated one from the Open Quantum Materials Database"}, "values": {"gap_slope_with_pressure_meV_per_GPa": -2.7, "gap_slope_with_log_volume_eV": 0.4, "least_direct_gap_slope_with_log_volume_eV": -0.85, "hydrostatic_bulk_modulus_GPa": 148}, "ground_state": {"method": "r²SCAN", "program": "dft", "energy_above_hull_meV_per_atom": 41, "band_gap_eV": 0.32, "band_gap_with_spin_orbit_eV": 0.33, "magnetic_order": "none"}, "notes_on_the_results": {"notes": ["With 1% less and more volume (steps of 0.01 in ln V), and the shape and atoms relaxed, the pressure changes by +1.52 and −1.44 GPa, which is a bulk modulus of 148 GPa. Each 1% of volume changes a by 0.25%, b by 0.46% and c by 0.30%, and the angles too.", "The r²SCAN gap changes by −4 meV when squeezed and by +4 meV when stretched, so dE/d ln V is 0.40 eV and dE/dP is −2.7 meV per GPa.", "The least direct gap changes by +8 meV when squeezed and by −9 meV when stretched, so its dE/d ln V is −0.85 eV and its dE/dP is 5.7 meV per GPa.", "A slope of under 1 eV in the volume is within the method's error, so even its sign is unsure.", "The remaining notes are on the crystal's structure and ground state.", "In r²SCAN, a gap as narrow as this crystal's is often half the real one, or less."]}, "run_times": {"this_property": ["r²SCAN relaxation in a fixed cell, 7 runs (6 atoms, 336 k-points): from 7 s (3 steps) to 15 s (5 steps) on 16 vCPUs (AMD EPYC), summing to 81 s.", "r²SCAN single point with band energies, 3 runs (6 atoms, 210 k-points, bands at 88 k-points): 18 to 19 s each on 4 vCPUs (AMD EPYC), summing to 55 s.", "Together these used 25 vCPU-minutes."]}}